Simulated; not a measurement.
{"formula": "CdZn2S3", "space_group": "Cc", "property": "piezoelectric response", "method": {"name": "r²SCAN, from the Berry phases and stresses of strained cells, the Born charges and the vibrations at Γ, at 0 K", "program": "dft", "known_error": "In our tests of r²SCAN on three crystals like wurtzite, d₃₃ was 2 to 20% from the measured one, and a soft crystal's coefficients, or those whose electrons' and atoms' parts largely cancel, can be much further off."}, "notes": ["The coefficients are the independent ones of one domain, in Voigt's notation, with x along a and y in the plane of a and b. e is for a held strain, and d for a free crystal.", "The remaining notes are on the crystal's structure and ground state.", "The gap in r²SCAN is typically 20 to 30% too narrow, by our tests."], "caution": "Some of these results are doubtful; see the notes after them.", "values": {"largest_longitudinal_e_C_per_m2": 0.25, "largest_longitudinal_d_pC_per_N": 3.1, "largest_shear_d_pC_per_N": 5.4, "size_of_hydrostatic_d_pC_per_N": 0.2, "largest_longitudinal_g_mV_m_per_N": 38.9, "largest_thickness_coupling_k2_percent": 0.6, "largest_shear_thickness_coupling_k2_percent": 1.4, "largest_clamped_film_e31f_C_per_m2": 0.23, "largest_harvesting_figure_GPa": 0.7, "e_C_per_m2": {"e11": -0.17, "e12": 0.18, "e13": 0.0, "e15": -0.11, "e24": -0.12, "e26": 0.18, "e31": -0.11, "e32": -0.11, "e33": 0.25, "e35": 0.01}, "d_pC_per_N": {"d11": -2.3, "d12": 2.4, "d13": 0.0, "d15": -2.5, "d24": -2.7, "d26": 4.6, "d31": -1.5, "d32": -1.4, "d33": 3.1, "d35": 0.4}, "elastic_constants_GPa": {"C11": 118, "C12": 54.4, "C13": 44.6, "C22": 119, "C23": 45.4, "C33": 122, "C44": 24.6, "C55": 23.6, "C66": 31.9, "C15": 11.5, "C25": -10.5, "C35": 0.3, "C46": -10.9}}, "structure": {"cell": {"a": 6.787, "b": 11.804, "c": 6.76, "beta": 109.08}, "sites": [["Cd", "4a", 0, 0.0869, 0], ["Zn", "4a", 0.0004, 0.417, 0.0028], ["Zn", "4a", 0.0017, 0.2547, 0.5038], ["S", "4a", 0.1053, 0.4185, 0.3696], ["S", "4a", 0.1357, 0.2625, 0.8717], ["S", "4a", 0.1386, 0.0947, 0.3946]], "relaxed_in": "r²SCAN", "starting_structure": "a calculated one from the Alexandria database"}, "ground_state": {"method": "r²SCAN", "program": "dft", "energy_above_hull_meV_per_atom": 10, "magnetic_order": "none"}, "notes_on_the_results": {"notes": ["The longitudinal e is largest in size along (x, y, z) = (0.01, 0.00, 1.00), at +0.25 C/m². Of that, −0.75 comes from the electrons with the atoms held, and +1.00 from the atoms' shifts, to which the vibration at 251 cm⁻¹ (74% S and 17% Zn, by kinetic energy) gives +0.72.", "A plate's most nearly longitudinal thickness vibration has a coupling k² of up to 0.6%, with the plate's normal along (x, y, z) = (0.01, 0.00, 1.00). Along it, the static permittivity with the cell held is 8.9, and the stiffness against stretching is 122 GPa. A shear thickness vibration's k² is up to 1.4%, with the normal along b. Its motion is along (x, y, z) = (0.81, 0.00, −0.58), with an e of 0.21 C/m² in size and a stiffness at zero field of 39.7 GPa. The static permittivity along that normal is 8.9.", "In a film that its substrate holds in the plane, the transverse coefficient e₃₁,f, which is the charge on its faces for a stretch in the plane, is up to 0.23 C/m² in size, with the film's normal along (x, y, z) = (0.95, 0.00, 0.30). With that normal, e₃₁,f is +0.23 C/m² for a stretch along (x, y, z) = (0.00, 1.00, 0.00), against +0.19 for one across that. Of the +0.23, −0.65 comes from the electrons with the atoms held, and +0.88 from the atoms' shifts, to which the vibration at 256 cm⁻¹ (70% S and 25% Zn, by kinetic energy) gives +0.75. The harvesting figure e₃₁,f²/ε is up to 0.7 GPa, with the normal along (x, y, z) = (0.95, 0.00, 0.30), where the film's relative permittivity is 8.9.", "In size, the largest longitudinal d is 3.1 pC/N, along (x, y, z) = (0.02, 0.00, 1.00). The largest voltage coefficient g of a plate with electrodes on its faces, which is d over the free crystal's permittivity, both along its normal, is 38.9 mV m/N, along (x, y, z) = (0.02, 0.00, 1.00). The largest shear coefficient of any cut is 5.4 pC/N in size, with the field along (x, y, z) = (−0.82, 0.00, 0.58), and the shear in the plane normal to the field. The hydrostatic coefficient, which is the polarisation that an equal pressure on all sides gives, is 0.2 pC/N in size.", "The electrons' and the atoms' parts largely cancel, so e and the figures that follow from it are rough."]}, "run_times": {"this_property": ["r²SCAN DFPT Γ-point phonons, permittivity and Born charges with their ground state (12 atoms, 4×4×4 k-mesh, further k-points of its own for the field's response): 87 s on 16 vCPUs (AMD EPYC).", "r²SCAN single point with Berry-phase polarisation, 9 runs (12 atoms, 4×4×4 k-mesh): 36 to 50 s each on 4 vCPUs (AMD EPYC), summing to 6.4 min.", "Together these used 49 vCPU-minutes."]}}